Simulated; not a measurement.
{"formula": "Ni2Cu3Ga", "space_group": "Cmcm", "property": "electric field gradients and quadrupole couplings", "method": {"name": "r²SCAN", "program": "our DFT code", "known_error": "In our tests on 74 crystals, 83 quadrupole couplings of various elements lay typically 10% from the measured ones, and within 25% four times in five, though small ones can be far off."}, "notes": ["The gradients are for atoms at rest. Vzz is the tensor's principal value of largest size. A coupling is the size of eQVzz/h, for the isotope's tabulated quadrupole moment Q (Stone, IAEA, INDC(NDS)-0833, 2021). A site's number counts its element's sites in the structure's order."], "caution": "Some of these results are doubtful; see the notes after them.", "structure": {"cell": {"a": 2.628, "b": 12.796, "c": 8.155}, "sites": [["Ni", "4a", 0, 0, 0], ["Ni", "4c", 0, 0.2092, 0.25], ["Cu", "4c", 0, 0.8751, 0.25], ["Cu", "8f", 0, 0.3316, 0.0012], ["Ga", "4c", 0, 0.5459, 0.25]], "relaxed_in": "r²SCAN", "starting_structure": "a calculated one from the Alexandria database"}, "values": {"sites": {"Ni1": {"Vzz_1e21_V_per_m2": 3.54, "asymmetry": 0.82, "isotope": "61Ni", "quadrupole_coupling_size_MHz": 13.9, "highest_NQR_line_MHz": 7.67}, "Ni2": {"Vzz_1e21_V_per_m2": 2.04, "asymmetry": 0.26, "isotope": "61Ni", "quadrupole_coupling_size_MHz": 7.99, "highest_NQR_line_MHz": 4.04}, "Cu1": {"Vzz_1e21_V_per_m2": -1.44, "asymmetry": 0.1, "Vzz_axis": "along c", "isotope": "63Cu", "quadrupole_coupling_size_MHz": 7.65, "highest_NQR_line_MHz": 3.83}, "Cu2": {"Vzz_1e21_V_per_m2": 0.43, "asymmetry": 0.55, "Vzz_axis": "along its bonds to Ga and Ni", "isotope": "63Cu", "quadrupole_coupling_size_MHz": 2.26, "highest_NQR_line_MHz": 1.19}, "Ga": {"Vzz_1e21_V_per_m2": 3.02, "asymmetry": 0.65, "isotope": "69Ga", "quadrupole_coupling_size_MHz": 12.5, "highest_NQR_line_MHz": 6.67}}}, "ground_state": {"method": "r²SCAN", "program": "our DFT code", "energy_above_hull_meV_per_atom": 70, "magnetic_order": "none"}, "notes_on_the_results": {"notes": ["At Cu2, a coarser mesh of k-points changes the gradient by 5%.", "By Löwdin's projections, Cu1's d orbitals hold 9.76 electrons, and dxy + dx²−y² − (dxz + dyz)/2 − dz² is −0.02, with z along the axis of Vzz; Cu2's d orbitals hold 9.77 electrons, and dxy + dx²−y² − (dxz + dyz)/2 − dz² is +0.02, with z along the axis of Vzz. These counts move charge from anions to cations, so they compare only between sites with like neighbours, and to about 0.03 electron. A positive imbalance makes Vzz more positive, but uneven p orbitals, which aren't counted, often outweigh it.", "The gradient at Ni1 and Ni2 is less sure than the known error says. In our repeats of gradients over 0.3 × 10²¹ V/m² that passed our other checks, our DFT code's and VASP's sizes differed by over a quarter at 17 of 48 sites of Ni and 12 of 44 of Ir, against 4% of all others.", "At Ni1, Ni2 and Ga, a coarser mesh of k-points may change the gradient by up to a quarter, or by 0.04 × 10²¹ V/m² where it is small.", "Where the asymmetry is near 1, Vzz's sign and axis say little."]}, "run_times": {"this_property": ["Our DFT code, r²SCAN single point with electric field gradients (12 atoms, 1,440 k-points): 46 s on 16 vCPUs (Intel Xeon).", "Our DFT code, r²SCAN single point with electric field gradients (12 atoms, 640 k-points): 1.7 min on 4 vCPUs (Intel Xeon).", "Our DFT code, r²SCAN single point (12 atoms, 640 k-points): 2.3 min on 4 vCPUs (Intel Xeon).", "Together these used 28 vCPU-minutes."]}}